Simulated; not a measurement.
{"formula": "Ca5AgAl2", "space_group": "I4/mcm", "property": "orbital make-up of the electronic states", "method": {"name": "r²SCAN, with Löwdin's projections of the states", "program": "our DFT code", "known_error": "In our tests on 61 crystals, our DFT code and VASP agreed within 0.05 eV on a centre and 1 point on a share nine times in ten, but another choice of orbitals often changes a share by 10 to 60% of itself, and typically moves a centre by 0.1 eV, or by 0.3 for an early metal's d and 0.7 for a metal's p."}, "notes": ["Our DFT code projects the states on free atoms' orbitals, made orthogonal by Löwdin's method, and our own script averages over energy, so counts and shares are approximate.", "A shell's centre is the mean energy of the middle 80% of its filled states, over all its element's atoms, and its marks are the means around their 10% and 90% points. Its count includes its share of the bonds, so a formally empty shell has one too.", "Energies are from the Fermi level, and states are counted down to −12 eV, or −17 for Al 3p. A shell may have gaps between its marks, so its centre is a mean and needn't be a level. Weight in a distant band can pull a mark far out, and the centre too.", "Densities of states are of both spins, and are converged to about 5%, except beside narrow peaks and in dips. Those at the Fermi level are averaged over about 0.1 eV, so beside a steep edge they take in its tail.", "The rest of the states lies in shells that aren't named, such as most elements' outer s, or in no orbital, as between the atoms. Most metals' empty p shells aren't projected on, so their neighbours' counts and shares take in part of that weight.", "The empty d shell of Ca is projected on for the shares, and not for the counts.", "The d shell of Ca is wide enough to take in part of the neighbours' states, so its weight at the Fermi level can be too high."], "values": {"filled_shells": {"Ag 4d": {"electrons_per_atom": 9.9, "centre_eV": -4.74, "lower_mark_eV": -4.8, "upper_mark_eV": -4.7}, "Al 3p": {"electrons_per_atom": 3.3, "centre_eV": -1.3, "lower_mark_eV": -3.5, "upper_mark_eV": -0.2}}, "states_at_the_fermi_level_per_eV_per_atom": 0.73, "mean_states_per_eV_per_atom_in_ranges_from_the_fermi_level": {"−1.5 to 0 eV": 0.6, "−0.3 to 0 eV": 0.73, "0 to 0.3 eV": 0.87, "0 to 1.5 eV": 0.77}, "shares_at_the_fermi_level_percent": {"Ca 3d": 45, "Al 3p": 31, "the rest": 24}, "states_at_the_fermi_level_per_eV_per_atom_of_its_element": {"Ca 3d": 0.52, "Ag 4d": 0.018, "Al 3p": 0.91}}, "structure": {"cell": {"a": 8.156, "c": 14.794}, "sites": [["Ca", "4c", 0, 0, 0], ["Ca", "16l", 0.1712, 0.6712, 0.1438], ["Ag", "4a", 0, 0, 0.25], ["Al", "8h", 0.3846, 0.8846, 0]], "relaxed_in": "r²SCAN", "starting_structure": "a calculated one from the Alexandria database"}, "ground_state": {"method": "r²SCAN", "program": "our DFT code", "energy_above_hull_meV_per_atom": 44, "magnetic_order": "none"}, "notes_on_the_results": {"notes": ["Within 1.5 eV of the Fermi level the density of states, per eV and atom and averaged over about 0.1 eV, is highest (1.12) at +1.05 eV. Within 1.5 eV of the Fermi level it is lowest (0.32) at −1.40 eV."]}, "run_times": {"this_property": ["Our DFT code, r²SCAN single point with density of states, 2 runs (16 atoms, 5×5×5 k-mesh, 9×9×9 k-mesh for the density of states): 29 to 31 s each on 16 vCPUs (AMD EPYC).", "Of these, the runs added for the analysis of the shells (methods run: r²SCAN) used 8.3 vCPU-minutes.", "Of these, the runs added for the analysis of the Fermi level (methods run: r²SCAN) used 7.7 vCPU-minutes.", "A calculation may also rest on runs that weren't added for it."]}}